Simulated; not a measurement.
{"property": "capture of carriers at a defect's level", "host": "θ-Al₂O₃", "formula": "Al2O3", "space_group": "C2/m", "defect": "F on a site of O", "symbol": "F_O", "level": "(0/-1)", "lies_on": "site 3 of O's 3 kinds (3 Al at a mean 1.79 Å in the crystal)", "series": ["Capture at the levels of F_O in θ-Al₂O₃", "Capture at the (0/-1) level of F_O in θ-Al₂O₃, alone and with a neighbouring defect", "Capture at the (0/-1) level of defects on a site of O in θ-Al₂O₃", "Capture at the (0/-1) level of F on an anion's site, in several hosts"], "method": "Every value is calculated by DFT, and not measured, in our plane-wave PAW DFT code. Each is under its method's name: the screened hybrid HSE06; DD-r²SCAN, which is r²SCAN with a share of 1/ε∞ = 0.332 of unscreened exact exchange; the middle-range hybrid HISS; or plain r²SCAN, whose gap is too narrow. The cell has 190 sites, on r²SCAN's lattice, with one mean-value k-point and smooth cutoffs centred on 510 eV (HSE06 and HISS) and 570 eV (DD-r²SCAN and r²SCAN). Each charge's start came from a search of many sites, shapes and spins in r²SCAN and HSE06, on an earlier build. HSE06 relaxed those starts. To find two states that a downhill path joins, one charge's structure is then given the other charge and relaxed. Each method relaxed both states at those spins, and followed each along the line through the minima, with closed shells kept unpolarised. Lower electronic states were searched for at both minima's structures, and not at the other points. The points take a looser SCF tolerance than the default, which moved a test's energy by under 0.2 meV. Where the carrier leaves its orbital on the defect, the difference of the two curves is extended as a straight line. Levels have Kumagai and Oba's correction (Phys. Rev. B 89, 195205), and count from that method's own band edges. The ions beyond the cell are added, as a second vibration that a point charge displaces, to the relaxation energies, Huang–Rhys factors, light, barriers and cross-sections. Cross-sections follow Alkauskas, Yan and Van de Walle (Phys. Rev. B 90, 075202), on each method's anharmonic curves. All take HSE06's electron–phonon coupling with the bands within 26 meV of the edge, uncorrected for the cell's charge, and a point charge's Sommerfeld factor at HSE06's harmonic mean mass. That analysis is by our own code. There is no spin–orbit coupling, dispersion term, vibrational entropy or narrowing of the gap by vibrations.", "lab_check": {"result": "This kind missed most of the marks that were set before it was compared with measurements. Only its levels passed. The figures are HSE06's, mostly for Si, Ge and GaN, and no gate oxide or silicon nitride was checked.", "levels": "Passed in HSE06 and DD-r²SCAN, and missed in the other two. 55 of 57 were found, and missed by 0.13 eV on average (10% of the gap), and by up to 0.67. DD-r²SCAN's missed by 0.13, HISS's by 0.18 and r²SCAN's by 0.28. Differences within a host missed by 0.14 eV, which is 90% of their mean size, though those over 0.2 eV had the right sign in 93% of pairs. The only three in oxides (Ga₂O₃ and ZnO) were all about 0.4 eV too shallow (34 to 71% of their depth). HSE06's gaps of GaN and AlN are 8% too narrow, and the other hybrids' 5 to 16% too wide. Oxides' gaps may be further off.", "relaxation_energies": "Missed. 20 were too large by 0.17 eV on average (53% of the measured mean), as an offset and not a factor, and the other hybrids' were larger still. In GaN about 0.07 eV of that comes from how the measured ones are defined. Changes within a host were good to 28%, and those over 0.1 eV had the right sign in 96% of pairs. Ten phonon energies were 37% too low, largely as they leave out the ions beyond the cell.", "light": "Missed. All 16 energies were too low, by 0.45 eV on average (17%; DD-r²SCAN's missed by 12% and HISS's by 11%) and by up to 1.3 in ZnO, though changes over 0.2 eV within a host all had the right sign. Ten widths in GaN were within 11% on average, but their order was unreliable.", "cross_sections": "Missed badly. 30 of 44 got a value. The 16 that release under three times their relaxation energy were off by a median factor of 10, and by up to 10⁵. The other 14 were off by a median factor of about 6,000, and by up to 10¹⁰ or more, nearly all too low, as were all 7 at attractive centres.", "barriers": "Missed. The cross-sections' own had a value for only 11, which missed by 0.02 eV on average, or as much as their size. Of the 16 classical barriers on the curves, 8 were under 0.1 eV, and the rest were 0.12 to 2.3 eV. So a high barrier or a small cross-section here doesn't show that the real capture is slow."}, "known_error": "A random sample, of 69 levels of 25 defects, was repeated in HSE06 in a cell about twice as large, at one k-point. In gaps over 2 eV the levels moved by 0.3% of the gap on average, the relaxation energies by 1.5% of their mean and the barriers by 5% of theirs. In narrower gaps those were 1.3%, 7% and 27%, the last mostly in a few cases. Cross-sections typically moved under twofold, but at worst by over 10⁵ (in Ge). By the later, fuller set of those repeats, about one in nine distances between the minima, and one in seven Huang–Rhys factors, moved by 10% or more. Searching 26 crossings in all coordinates changed their barriers by about 20% of their mean, and lowered 5 by over 0.1 eV. In a small cell, VASP's HSE06 repeated 172 sums of the two relaxation energies to 0.3% of their mean in the wider gaps, and to 0.5% in the narrower. In one more it ended in another electronic state, and was 55% higher. A barrier that rests on an extended curve is rough. Searching 61 defects again, with three times the random moves, found a lower state at 7 of their 183 stable charges (4%).", "definitions": "Q is the mass-weighted distance along the straight line from the higher charge's minimum (x = 0) to the lower's (x = 1). A charge's relaxation energy is its energy at the other's structure above its own minimum. Its phonon energy is from the cell's curvature along Q about that minimum, and its Huang–Rhys factor counts the phonons in its relaxation. A barrier on the curves is the least classical energy at which the two states meet, with the carrier at its band's edge. Tunnelling or a crossing off the line can make a real activation energy far lower, and a repulsive centre's field adds to it. Marcus's is (released − λ)²/4λ, for the mean relaxation energy λ, where the two are within twofold. A capture is inverted if it releases more than the final charge's relaxation energy. Light's energies are vertical ones, between the level and that band's edge. They're given where they lie in the gap and both charges keep the carrier on the defect, and don't show that it glows. A width is at half height, for a Gaussian. It takes one vibration along the line for all those in the cell, and so is narrower than they would give wherever soft and stiff ones both take part. A cross-section is for direct capture by many phonons alone, into one final structure, and is the coefficient over √(3kT/m), with the density-of-states mass. It leaves out capture through excited or hydrogen-like states, other vibrations, Auger capture and light, so a real one can be far larger. The carrier is taken to be in its band, though many oxides trap holes by themselves. A host's atom between the sites, with an empty site beside it, has sometimes just swung aside by about 1 Å, with its bonds whole. A small v is a vacancy.", "notes_with_values_in_HSE06_unless_they_name_another_method": ["Some of these results are doubtful; see the notes after them."], "band_gap_eV": {"HSE06": 6.58, "DD-r²SCAN": 8.65, "HISS": 7.84, "r²SCAN": 5.57}, "level_above_valence_band_eV": {"HSE06": 5.85, "DD-r²SCAN": 7.22, "HISS": 6.7, "r²SCAN": 5.16}, "distance_between_the_minima_u½Å": {"HSE06": 2.9, "DD-r²SCAN": 3.07, "HISS": 3.02, "r²SCAN": 2.93}, "longest_move_of_an_atom_Å": {"HSE06": 0.47, "DD-r²SCAN": 0.51, "HISS": 0.5, "r²SCAN": 0.48}, "part_of_each_relaxation_energy_from_ions_beyond_the_cell_eV": 0.37, "states": [{"charge": 0, "net_spin_μB": 1, "structure_in_HSE06": "One F lies on a 3-fold site of O, with 3 Al at 1.81 to 1.98 Å.", "relaxation_energy_eV": {"HSE06": 1.91, "DD-r²SCAN": 2.02, "HISS": 2.05, "r²SCAN": 1.88}, "phonon_energy_meV": {"HSE06": 39, "DD-r²SCAN": 39, "HISS": 40, "r²SCAN": 39}, "Huang_Rhys_factor": {"HSE06": 43.0, "DD-r²SCAN": 46.0, "HISS": 46.0, "r²SCAN": 43.0}}, {"charge": -1, "net_spin_μB": 0, "structure_in_HSE06": "One F lies 0.67 Å from a 3-fold site of O, with 2 Al at 1.70 to 1.88 Å.", "relaxation_energy_eV": {"HSE06": 1.52, "DD-r²SCAN": 1.79, "HISS": 1.82, "r²SCAN": 1.36}, "phonon_energy_meV": {"HSE06": 41, "DD-r²SCAN": 42, "HISS": 42, "r²SCAN": 40}, "Huang_Rhys_factor": {"HSE06": 32.0, "DD-r²SCAN": 38.0, "HISS": 38.0, "r²SCAN": 28.0}}], "electron_capture": {"reaction": "F_O(0) + e⁻ → F_O(-1)", "centre": "neutral", "energy_released_eV": {"HSE06": 0.73, "DD-r²SCAN": 1.43, "HISS": 1.14, "r²SCAN": 0.4}, "barrier_on_the_curves_eV": {"DD-r²SCAN": 0.03, "HISS": 0.09}, "Marcus's_barrier_eV": {"HSE06": 0.14, "DD-r²SCAN": 0.03, "HISS": 0.08, "r²SCAN": 0.23}, "absorbed_light_that_frees_the_carrier_eV": {"HSE06": 2.64, "DD-r²SCAN": 3.46, "HISS": 3.19, "r²SCAN": 2.29}, "doubts_on_the_cross_section": "A value over 1.1e-13 cm² passes what s-wave scattering allows at 300 K, so it only shows that the capture is very fast.", "direct_multiphonon_cross_section_at_300_K_cm²": {"HSE06": 1.6e-15, "DD-r²SCAN": 1.4e-13, "HISS": 1.5e-14, "r²SCAN": 4.1e-17}, "its_range_among_the_hybrids_in_decades": 1.9, "in_HSE06": {"coupling_eV_per_u½Å": 0.17, "coupling_taken_at": "F_O(-1)", "Sommerfeld_factor_at_300_K": 1.0, "coefficient_at_300_K_cm³_per_s": 3e-08, "cross_section_cm²": {"150 K": 4.3e-16, "450 K": 3.8e-15}, "its_activation_energy_near_300_K_eV": 0.06}}, "hole_capture": {"reaction": "F_O(-1) + h⁺ → F_O(0)", "centre": "attractive", "energy_released_eV": {"HSE06": 5.85, "DD-r²SCAN": 7.22, "HISS": 6.7, "r²SCAN": 5.16}, "barrier_on_the_curves_eV": {"HSE06": "over 2.5", "DD-r²SCAN": "over 2.5", "HISS": "over 2.5"}, "Marcus's_barrier_eV": {"HSE06": 2.49, "DD-r²SCAN": "over 2.5", "HISS": "over 2.5", "r²SCAN": 1.94}, "emitted_light_eV": {"HSE06": 3.94, "DD-r²SCAN": 5.2, "HISS": 4.64, "r²SCAN": 3.28}, "its_width_at_0_K_eV": {"HSE06": 0.73, "DD-r²SCAN": 0.74, "HISS": 0.75, "r²SCAN": 0.73}, "doubts_on_the_cross_section": "In HSE06 the capture releases over three times its relaxation energy, where one vibration gives far too little, and other routes usually take over. An attractive centre often captures much faster through its hydrogen-like states.", "direct_multiphonon_cross_section_at_300_K_cm²": {"HSE06": "under 1e-24", "DD-r²SCAN": "under 1e-24", "HISS": "under 1e-24", "r²SCAN": "under 1e-24"}, "in_HSE06": {"coupling_eV_per_u½Å": 0.0038, "coupling_taken_at": "F_O(0)", "Sommerfeld_factor_at_300_K": 39.0}}, "agreement_between_methods": {"the_level_lies": {"in the gap's upper half": "HSE06, DD-r²SCAN, HISS and r²SCAN"}, "the_lower_barrier_on_the_curves_is": {"the electron's": "HSE06, DD-r²SCAN, HISS and r²SCAN"}, "the_electron's_capture_is": {"not inverted": "HSE06, DD-r²SCAN, HISS and r²SCAN"}, "the_hole's_capture_is": {"inverted": "HSE06, DD-r²SCAN, HISS and r²SCAN"}, "range_of_λ_among_the_hybrids_as_percent_of_its_mean": 12}, "atoms_in_HSE06": {"orbital_that_takes_the_carrier": "By Löwdin's projections at x = 0.5 and one k-point, which can make like atoms differ, it has 32% on Al3 (mostly p), 27% on Al2 (mostly p) and 6% on F1 (mostly p), and 3% on the half of the atoms that is furthest from the defect.", "bonds_and_near_distances_that_change_most_Å_from_0_to_-1": ["Al3–F1 1.977 → 2.429", "Al2–Al3 2.693 → 2.481", "Al1–O1 2.001 → 2.129", "Al1–F1 1.806 → 1.698", "Al2–O2 1.813 → 1.916", "Al2–F1 1.970 → 1.878"], "columns": "atom | place at x = 0, in Å from the defect's middle | move to x = 1, in Å | moments at x = 0 and 1, in μB", "nearest_atoms": ["F1 | 0.00 0.00 0.00 | 0.17 -0.30 0.32 | 0.11 0.00", "Al1 | 1.79 0.00 0.26 | 0.05 -0.02 -0.01 | 0.01 0.00", "Al2 | -1.38 -1.34 -0.41 | 0.07 0.17 -0.02 | 0.26 0.00", "Al3 | -1.38 1.35 -0.41 | -0.09 -0.05 -0.08 | 0.26 0.00", "O1 | 1.46 -1.44 1.61 | 0.09 -0.10 0.09 | 0.00 0.00", "O2 | -0.32 -2.78 -0.10 | 0.03 0.01 -0.02 | 0.00 0.00", "O3 | -1.62 1.48 -2.15 | -0.13 0.10 -0.08 | 0.05 0.00"]}, "curves_in_HSE06": {"columns": "x | Q in u½Å | the cell's energy in eV above its own minimum, of F_O(0) | of F_O(-1). Brackets mark a point that the curve leaves out, as one charge's electrons are changing their state there or before it, and a dash one that wasn't obtained.", "points": ["-1.18 | -3.41 | 2.662 | (4.077)", "-0.90 | -2.61 | 1.436 | (2.938)", "-0.61 | -1.77 | 0.620 | (2.186)", "-0.30 | -0.88 | 0.146 | (1.636)", "0.00 | 0.00 | 0.000 | 1.156", "0.25 | 0.73 | 0.096 | 0.750", "0.50 | 1.45 | 0.384 | 0.373", "0.75 | 2.18 | 0.865 | 0.101", "1.00 | 2.90 | 1.545 | 0.000", "1.30 | 3.77 | 2.624 | 0.161", "1.57 | 4.57 | 3.869 | 0.613", "1.86 | 5.39 | 5.412 | 1.410", "2.15 | 6.24 | 7.262 | 2.611"]}, "host_crystal": {"primitive_cell_Å": ["0.0000 2.9100 0.0000", "-1.3533 0.0000 5.4554", "5.9045 -1.4550 -0.0128"], "supercell_matrix": [[4, -1, 0], [1, -1, -2], [3, 2, 1]], "nearest_image_Å": 12.9, "means_over_directions_in_r²SCAN": {"optical_permittivity": 3.01, "static_permittivity": 8.41, "mean_longitudinal_optical_phonon_meV": 105}, "masses_of_one_band_and_valley_in_HSE06": {"electron": {"density_of_states": 0.38, "harmonic_mean": 0.38}, "hole": {"density_of_states": 6.6, "harmonic_mean": 4.1}}}, "notes_on_the_results": {"notes_with_values_in_HSE06_unless_they_name_another_method": ["F_O(0) is never the lowest charge (a negative U), by at least 0.26 eV: +1 and -1 are equal at 6.09 eV from the valence band's edge, though their lowest states and its own aren't all on one kind of site.", "This F_O(-1) lies 0.03 eV above the lowest that was found at that charge, which lies on site 1 of O's 3 kinds (3 Al at a mean 1.83 Å in the crystal). The level between the two charges' lowest states, which needs a change of site, is at 5.82 eV from the valence band's edge.", "When the lowest F_O(-1) was given a hole, it relaxed to a state 0.08 eV above the lowest F_O(0), which lies on site 3 of O's 3 kinds (3 Al at a mean 1.79 Å in the crystal)."]}, "run_times": ["HSE06 relaxation and search for lower electronic states in our DFT code, 4 runs (190 atoms): 18 to 33 s each on one H100.", "HSE06 in our DFT code: both charges' relaxations, the points of both curves, and the searches for lower electronic states (190 atoms): 154 s on one H100.", "HSE06 relaxation of the perfect supercell, and band edges in the primitive cell, in our DFT code (190 atoms): 13 s on one H100.", "HSE06 electron–phonon couplings with the band edges in our DFT code (190 atoms): 123 s on one H100.", "DD-r²SCAN in our DFT code: both charges' relaxations, the points of both curves, and the searches for lower electronic states (190 atoms): 229 s on one H100.", "DD-r²SCAN relaxation of the perfect supercell, and band edges in the primitive cell, in our DFT code (190 atoms): 18 s on one H100.", "HISS in our DFT code: both charges' relaxations, the points of both curves, and the searches for lower electronic states (190 atoms): 225 s on one H100.", "HISS relaxation of the perfect supercell, and band edges in the primitive cell, in our DFT code (190 atoms): 23 s on one H100.", "r²SCAN in our DFT code: both charges' relaxations, the points of both curves, and the searches for lower electronic states (190 atoms): 847 s on 32 vCPUs (AMD EPYC 9755).", "r²SCAN relaxation of the perfect supercell, and band edges in the primitive cell, in our DFT code (190 atoms): 22 s on 32 vCPUs (AMD EPYC 9755)."]}